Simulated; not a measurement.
{"formula": "C4H10I3NOPb", "space_group": "P2_12_12_1", "property": "effective masses", "method": {"name": "r²SCAN+rVV10 without spin–orbit coupling or phonons, as the bare bands' conductivity masses, averaged over each edge's carriers at 300 K", "program": "The DFT code and BoltzTraP2 26.3.1", "known_error": "Without spin–orbit coupling, masses in compounds of Tl, Pb, Bi, Po or At can be far off, and in our tests on two lead chalcogenides were about four times the measured ones or more."}, "notes": ["A carrier's mass is the harmonic mean over directions.", "The distance to the next band is the least at one k-point, among the states within 0.1 eV of the edge.", "Spin–orbit coupling on its heavy atoms can change the masses markedly.", "Values are capped at 50 mₑ. A heavier mass is only rough, and the interpolation's noise can make it far too light.", "Coordinates of k are in the reciprocal axes of the conventional cell.", "The remaining notes are on the crystal's structure and ground state.", "The gap in r²SCAN+rVV10 is typically 20 to 30% too narrow, by our tests.", "With spin–orbit coupling a gap in r²SCAN+rVV10 is usually too narrow, so it needn't be nearer the real one than the gap without."], "caution": "The crystal's structure or ground state is in some doubt; see the notes after the results.", "structure": {"cell": {"a": 8.175, "b": 8.691, "c": 16.327}, "sites": [["N", "4a", 0.2353, 0.1957, 0.3762], ["H", "4a", 0.0058, 0.2126, 0.318], ["H", "4a", 0.0195, 0.7936, 0.9152], ["H", "4a", 0.0534, 0.897, 0.8225], ["H", "4a", 0.0744, 0.1438, 0.7081], ["H", "4a", 0.0845, 0.547, 0.8455], ["H", "4a", 0.1169, 0.3569, 0.1961], ["H", "4a", 0.158, 0.1063, 0.2638], ["H", "4a", 0.1526, 0.4565, 0.2895], ["H", "4a", 0.2063, 0.2814, 0.4174], ["H", "4a", 0.2112, 0.0921, 0.4044], ["Pb", "4a", 0.0551, 0.7418, 0.521], ["C", "4a", 0.0544, 0.6489, 0.8086], ["C", "4a", 0.0856, 0.794, 0.8573], ["C", "4a", 0.1342, 0.2095, 0.3], ["C", "4a", 0.1832, 0.353, 0.2539], ["O", "4a", 0.147, 0.6474, 0.7349], ["I", "4a", 0.1686, 0.0038, 0.0776], ["I", "4a", 0.172, 0.5287, 0.0403], ["I", "4a", 0.2364, 0.7847, 0.3515]], "relaxed_in": "r²SCAN+rVV10", "starting_structure": "a measured one from the Crystallography Open Database"}, "values": {"electron_mass_mₑ": 1.1, "electron_masses_by_direction_mₑ": {"along b": 0.41, "along a": 2.9, "along c": 21}, "electron_density_of_states_mass_mₑ": 3.2, "effective_density_of_conduction_states_at_300_K_per_cm3": 1.4e+20, "conduction_bottom_at": "near k = (0.33, 0, 0)", "distance_to_the_next_conduction_band_eV": 0.0, "hole_mass_mₑ": 1.7, "hole_masses_by_direction_mₑ": {"along b": 0.81, "along a": 1.8, "along c": "over 50"}, "hole_density_of_states_mass_mₑ": 5.0, "effective_density_of_valence_states_at_300_K_per_cm3": 2.8e+20, "valence_top_at": "near k = (0.2, 0.5, 0.44)", "distance_to_the_next_valence_band_eV": 0.0}, "ground_state": {"method": "r²SCAN+rVV10", "program": "dft", "energy_above_hull_meV_per_atom": 119, "magnetic_order": "none"}, "notes_on_the_results": {"notes": ["Holes, whose edge lies at a point near k = (0.2, 0.5, 0.44): 0.81 mₑ along b, 1.84 along a and 170 along c, with a harmonic mean of 1.69. Their density-of-states mass, with all bands and valleys, is 4.96 mₑ. Two bands meet at the edge, to within 5 meV.", "The remaining notes are on the crystal's structure and ground state.", "The ground state's band edges weren't searched for again with spin–orbit coupling, so its gap with that may be too wide."]}, "run_times": {"this_property": ["r²SCAN+rVV10 single point with band energies, 7 runs (80 atoms, 8 k-points): from 19 s (bands at 16 k-points) to 8.5 min (bands at 320 k-points) on 16 vCPUs, summing to 31 min.", "BoltzTraP2, band interpolation and Boltzmann transport (80 atoms, 14 bands, 578 irreducible k-points): 7 s on 4 vCPUs (Intel Xeon).", "Together these used 8.4 vCPU-hours."]}}